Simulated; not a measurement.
{"formula": "Mg14CrVO16", "space_group": "Pmmm", "property": "band gap and magnetic moments under pressure", "method": {"name": "r²SCAN+U (U = 1 eV on Cr and 1 eV on V), from cells of slightly less and more volume with the shape and atoms relaxed, at 0 K", "program": "dft", "known_error": "In our tests of r²SCAN on nine mostly stiff crystals without moments, the gap's dE/d ln V was on average 1.0 eV from the measured one and its dE/dP 7 meV per GPa, though a soft crystal's error per GPa can be many times that, and those tests say nothing of a magnet's slopes."}, "notes": ["The remaining notes are on the crystal's structure and ground state.", "In our tests on oxides, the gap in r²SCAN with a U missed measured ones by 0.5 eV on average, and was about as often too wide as too narrow.", "r²SCAN+U can choose the wrong magnetic order, or give one to a crystal that really has none."], "caution": "The crystal's structure or ground state is in some doubt; see the notes after the results.", "values": {"gap_slope_with_pressure_meV_per_GPa": -9.7, "gap_slope_with_log_volume_eV": 1.62, "least_direct_gap_slope_with_log_volume_eV": null, "log_moment_slope_with_log_volume": 0.16, "hydrostatic_bulk_modulus_GPa": 167}, "structure": {"cell": {"a": 4.22, "b": 8.384, "c": 8.556}, "sites": [["Mg", "1a", 0, 0, 0], ["Mg", "1c", 0, 0, 0.5], ["Mg", "2o", 0.5, 0.2502, 0], ["Mg", "2p", 0.5, 0.2493, 0.5], ["Mg", "2s", 0.5, 0, 0.2501], ["Mg", "2t", 0.5, 0.5, 0.252], ["Mg", "4u", 0, 0.2507, 0.2517], ["Cr", "1e", 0, 0.5, 0], ["V", "1g", 0, 0.5, 0.5], ["O", "1b", 0.5, 0, 0], ["O", "1d", 0.5, 0, 0.5], ["O", "1f", 0.5, 0.5, 0], ["O", "1h", 0.5, 0.5, 0.5], ["O", "2m", 0, 0.2508, 0], ["O", "2n", 0, 0.2432, 0.5], ["O", "2q", 0, 0, 0.248], ["O", "2r", 0, 0.5, 0.2574], ["O", "4v", 0.5, 0.2503, 0.2496]], "relaxed_in": "r²SCAN+U (U = 1 eV on Cr and 1 eV on V)", "starting_structure": "a calculated one from the Materials Project"}, "ground_state": {"method": "r²SCAN+U", "program": "dft", "energy_above_hull_meV_per_atom": 46, "band_gap_eV": 1.2, "magnetic_order": "antiferromagnetic"}, "notes_on_the_results": {"notes": ["With 2% less and more volume (steps of 0.02 in ln V), and the shape and atoms relaxed, in the same magnetic order, the pressure changes by +3.48 and −3.20 GPa, which is a bulk modulus of 167 GPa. Each 1% of volume changes a by 0.31%, b by 0.30% and c by 0.38%.", "The r²SCAN+U gap changes by −33 meV when squeezed and by +32 meV when stretched, so dE/d ln V is 1.62 eV and dE/dP is −9.7 meV per GPa.", "The least direct gap is given no slope, since the cell folds the bands of a smaller one.", "The integral of the spin density's size, which is 0.22 μB per atom, changes by −0.32% when squeezed and by +0.31% when stretched, so d ln m/d ln V is 0.16.", "The remaining notes are on the crystal's structure and ground state.", "The lowest calculated mixture of competing phases rests on the fitted energy of Cr, with which that metal's compounds are usually off by 0.1 eV for each of its atoms, and seldom by over 0.3. Alloys and other metal-rich compounds of Cr are left out in r²SCAN+U, and one of them might lower the mixture."]}, "run_times": {"this_property": ["r²SCAN+U relaxation in a fixed cell, 8 runs (64 atoms, 72 k-points, spin-polarised): from 54 s (1 step) to 1.9 min (4 steps) on 16 vCPUs, summing to 13 min.", "r²SCAN+U single point with band energies, 3 runs (64 atoms, 72 k-points, bands at 25 k-points, spin-polarised): 45 to 60 s each on 16 vCPUs (AMD EPYC), summing to 2.7 min.", "Together these used 4.1 vCPU-hours."]}}